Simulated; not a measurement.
{"formula": "CsAsSe2", "space_group": "P2_1/c", "property": "orbital make-up of the electronic states", "method": {"name": "r²SCAN+rVV10, with Löwdin's projections of the states", "program": "our DFT code", "known_error": "In our tests on 61 crystals, our DFT code and VASP agreed within 0.05 eV on a centre and 1 point on a share nine times in ten, but another choice of orbitals often changes a share by 10 to 60% of itself, and typically moves a centre by 0.1 eV, or by 0.3 for an early metal's d and 0.7 for a metal's p."}, "notes": ["Our DFT code projects the states on free atoms' orbitals, made orthogonal by Löwdin's method, and our own script averages over energy, so counts and shares are approximate.", "A shell's centre is the mean energy of the middle 80% of its filled states, over all its element's atoms, and its marks are the means around their 10% and 90% points. Its count includes its share of the bonds, so a formally empty shell has one too.", "Energies are from the valence-band top, and states are counted down to −17 eV. A shell may have gaps between its marks, so its centre is a mean and needn't be a level. Weight in a distant band can pull a mark far out, and the centre too.", "The shares of the highest filled and the lowest empty state are means over any states that are degenerate with them. Those within 0.3 eV can differ, since a flatter band nearby can outweigh that state.", "The rest of the states lies in shells that aren't named, such as most elements' outer s, or in no orbital, as between the atoms. Most metals' empty p shells aren't projected on, so their neighbours' counts and shares take in part of that weight.", "The empty d shell of Cs isn't projected on, so the other atoms' shares take in part of that weight.", "These states are calculated without spin–orbit coupling, which would split Cs 5p and Se 4p.", "The remaining notes are on the crystal's structure and ground state.", "The gap in r²SCAN+rVV10 is typically 20 to 30% too narrow, by our tests."], "values": {"filled_shells": {"Cs 5p": {"electrons_per_atom": 6.0, "centre_eV": -7.98, "lower_mark_eV": -8.3, "upper_mark_eV": -7.8}, "As 4s": {"electrons_per_atom": 1.8, "centre_eV": -10.48, "lower_mark_eV": -14.4, "upper_mark_eV": -3.8}, "As 4p": {"electrons_per_atom": 2.9, "centre_eV": null, "lower_mark_eV": null, "upper_mark_eV": -1.3}, "Se 4p": {"electrons_per_atom": 4.6, "centre_eV": -1.82, "lower_mark_eV": -5.3, "upper_mark_eV": -0.3}}, "shares_within_0.3_eV_of_the_valence_band_top_percent": {"Se 4p": 85, "As 4p": 7, "As 4s": 4, "the rest": 3}, "shares_within_0.3_eV_of_the_conduction_band_bottom_percent": {"Se 4p": 47, "As 4p": 31, "As 4s": 10, "the rest": 13}, "shares_of_the_highest_filled_state_percent": {"Se 4p": 81, "As 4p": 11, "As 4s": 4, "the rest": 4}, "shares_of_the_lowest_empty_state_percent": {"Se 4p": 45, "As 4p": 32, "As 4s": 10, "the rest": 13}}, "structure": {"cell": {"a": 7.15, "b": 14.701, "c": 11.251, "beta": 115.14}, "sites": [["Cs", "4e", 0.1879, 0.2012, 0.0433], ["Cs", "4e", 0.2854, 0.6068, 0.0675], ["As", "4e", 0.0352, 0.5106, 0.3291], ["As", "4e", 0.4179, 0.5605, 0.6584], ["Se", "4e", 0.1689, 0.094, 0.3538], ["Se", "4e", 0.2175, 0.1014, 0.7508], ["Se", "4e", 0.307, 0.6234, 0.4367], ["Se", "4e", 0.32, 0.6758, 0.7612]], "relaxed_in": "r²SCAN+rVV10", "starting_structure": "a measured one from the Crystallography Open Database"}, "ground_state": {"method": "r²SCAN+rVV10", "program": "our DFT code", "energy_above_hull_meV_per_atom": 0, "magnetic_order": "none"}, "notes_on_the_results": {"notes": ["Part of As 4p lies far down, among the s bands, which pull its lower mark down to −10.7 eV, and can pull its centre too, which comes out at −3.86 eV, so neither is given as a value.", "The highest energy at which Cs 5p holds most of the states is −7.67 eV, and the next band begins 2.95 eV above that."]}, "run_times": {"this_property": ["Our DFT code, r²SCAN+rVV10 single point with density of states (32 atoms, 36 k-points, 192-point k-mesh for the density of states): 5.3 min on 16 vCPUs (Intel Xeon)."]}}